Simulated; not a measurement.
{"formula": "Ta3Cr8Ga", "space_group": "P3m1", "property": "relaxed structure and formation energy", "method": {"name": "r²SCAN", "program": "dft", "known_error": "On alloys and other crystals with few anions or none in our tests, it missed measured formation enthalpies by 0.05 eV per atom and volumes by 1.5% on average. Its competing phases and elements may have used any of our builds. Put on one zero, their energies agreed within 0.13 meV per atom in nine of ten, but about one magnetic run in fifty ended in another state."}, "notes": ["A learned potential took the relaxation's first steps, and DFT finished it. No distortion of lower symmetry was looked for, except any that an order of spins or orbitals brings, so the crystal may be unstable against one.", "The values with spin–orbit coupling rest on a further run, with no atom moved. All the others leave it out.", "The hull is built from a list of measured and predicted phases of these elements, in the same method. Most of those were relaxed by a learned potential and then loosely by DFT, which in a few left the potential's cell as it was.", "In our tests the cohesive energies of 22 transition metals missed by 0.4 eV per atom on average, and a compound carries its elements' errors in proportion.", "The states at the Fermi level are averaged over about 0.1 eV.", "A label such as Ta1 counts that element's sites, in the structure's order.", "The formation energy is relative to bcc Ta, antiferromagnetic bcc Cr and α-Ga.", "Our list of phases has no other structure of this formula, so none was compared.", "r²SCAN puts the magnetic metals Cr, Fe and Co too low in energy beside many of their compounds, so one that has been made can seem unstable, most of all where that element is among its competing phases. In our tests, the formation energies of CoSb, Co₂P, Zr₂Co, HfCo₂, FeGe, FeSi and Cr₃Si lay about 0.1 to 0.2 eV per atom above measured ones, but those of Pt's alloys with Cr or Fe (CrPt₃, FePt, FePt₃ and Fe₃Pt) lay about as far below."], "structure": {"cell": {"a": 4.83, "c": 7.943}, "sites": [["Ta", "1a", 0, 0, 0], ["Ta", "1a", 0, 0, 0.3802], ["Ta", "1b", "1/3", "2/3", 0.5046], ["Cr", "1c", "2/3", "1/3", 0.4421], ["Cr", "1c", "2/3", "1/3", 0.942], ["Cr", "3d", 0.496, 0.504, 0.1899], ["Cr", "3d", 0.8358, 0.1642, 0.6928], ["Ga", "1b", "1/3", "2/3", 0.8768]], "relaxed_in": "r²SCAN", "before_relaxation": {"source": "a calculated one, made by putting other elements into a structure from the Materials Project or the Crystallography Open Database and relaxing it with the learned potential PET-OMat", "space_group": "P3m1", "cell": {"a": 4.855, "c": 7.973}, "sites": [["Ta", "1a", 0, 0, 0], ["Ta", "1a", 0, 0, 0.381], ["Ta", "1b", "1/3", "2/3", 0.5062], ["Cr", "1c", "2/3", "1/3", 0.443], ["Cr", "1c", "2/3", "1/3", 0.9396], ["Cr", "3d", 0.4962, 0.5038, 0.1907], ["Cr", "3d", 0.8362, 0.1638, 0.6942], ["Ga", "1b", "1/3", "2/3", 0.8796]]}}, "values": {"formation_energy_eV_per_atom": 0.115, "energy_above_hull_meV_per_atom": 193, "cohesive_energy_eV_per_atom": 4.44, "band_gap_eV": 0.0, "states_at_fermi_level_per_eV_per_atom": 0.51, "unenhanced_sommerfeld_coefficient_mJ_per_K2_per_mol_of_atoms": 1.2, "density_g_per_cm3": 10.64, "volume_Å3_per_atom": 13.37, "magnetic_order": "none", "formation_energy_with_spin_orbit_eV_per_atom": 0.112, "band_gap_with_spin_orbit_eV": 0.0, "states_at_fermi_level_with_spin_orbit_per_eV_per_atom": 0.52, "dimensions_of_bonding": 3, "is_polar": true, "nearest_neighbours_Å": {"Cr–Cr": 2.36, "Ta–Cr": 2.8, "Cr–Ga": 2.82}, "neighbours": {"Ta1": "12 Cr (3 at 2.80, 3 at 2.83 and 6 at 2.85 Å), 3 Ga at 2.96 Å and 1 Ta at 3.02 Å", "Ta2": "12 Cr (3 at 2.83, 3 at 2.84 and 6 at 2.85 Å) and 4 Ta (3 at 2.96 and 1 at 3.02 Å)", "Ta3": "12 Cr (3 at 2.83, 6 at 2.84 and 3 at 2.85 Å), 1 Ga at 2.96 Å and 3 Ta at 2.96 Å", "Cr1": "6 Cr (3 at 2.44 and 3 at 2.46 Å) and 6 Ta at 2.83 Å [icosahedron]", "Cr2": "6 Cr at 2.43 Å, 3 Ta at 2.83 Å and 3 Ga at 2.84 Å [icosahedron]", "Cr3": "6 Cr at 2.36 to 2.47 Å, 1 Ga at 2.83 Å and 5 Ta at 2.85 Å [icosahedron]", "Cr4": "6 Cr at 2.38 to 2.45 Å, 4 Ta (1 at 2.80 and 3 at 2.84 Å) and 2 Ga at 2.82 Å [icosahedron]", "Ga": "12 Cr (6 at 2.82, 3 at 2.83 and 3 at 2.84 Å) and 4 Ta at 2.96 Å"}, "lowest_mixture_of_other_formulas": [{"formula": "Cr", "share_of_atoms": 0.667}, {"formula": "Ta2Ga", "space_group": "I4/mcm", "share_of_atoms": 0.25, "formation_energy_eV_per_atom": -0.308, "structure_is_from": "OQMD"}, {"formula": "Ta", "space_group": "P-42_1m", "share_of_atoms": 0.083, "formation_energy_eV_per_atom": -0.01, "lies_below_the_elements_reference": true, "structure_is_from": "the Materials Project"}], "energy_above_that_mixture_meV_per_atom": 193}, "notes_on_the_results": {"notes": ["No lower state came from starting with parallel or opposed spins."]}, "run_times": {"relaxation_and_ground_state": ["The learned potential PET-OMat, first guess at the structure, which DFT may not use (12 atoms): 9 s on 4 vCPUs (AMD EPYC).", "r²SCAN single point, 2 runs (12 atoms): 32 s (75 k-points, spin-polarised) and 51 s (700 k-points) on 4 vCPUs (Intel Xeon).", "r²SCAN relaxation (12 atoms, 288 k-points, 5 steps): 22 s on 4 vCPUs (AMD EPYC 9R45).", "r²SCAN single point, 17 runs (12 atoms, light settings): from 15 s (320 k-points) to 50 s (288 k-points, spin-polarised) on 4 vCPUs (AMD EPYC), summing to 10 min.", "r²SCAN single point, 6 runs (spin-polarised, light settings): from 26 s (24 atoms, 192 k-points) to 82 s (24 atoms, 256 k-points) on 16 vCPUs (AMD EPYC), summing to 4.9 min.", "r²SCAN single point (12 atoms, 288 k-points, spin-polarised, light settings): 3.0 min on 16 vCPUs (AMD EPYC).", "r²SCAN relaxation, 4 runs (12 atoms, 243 k-points, spin-polarised): from 30 s (7 steps) to 63 s (9 steps) on 16 vCPUs (AMD EPYC), summing to 2.8 min.", "r²SCAN single point with band energies (12 atoms, 320 k-points, bands at 190 k-points): 37 s on 4 vCPUs (AMD EPYC 9R45).", "r²SCAN single point with density of states (12 atoms, 144 k-points, 1,152-point k-mesh for the density of states): 38 s on 4 vCPUs (Intel Xeon Platinum 8488C).", "r²SCAN+SOC single point with density of states (12 atoms, 144 k-points, 1,152-point k-mesh for the density of states): 90 s on 4 vCPUs (AMD EPYC 9R45).", "Together these used 3.8 vCPU-hours."]}}